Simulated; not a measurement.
{"material": "amorphous Al₀.₉Mg₀.₁O₁.₄₅ on monolayer MoSe₂", "family": "amorphous insulators on monolayer channels", "design": {"channel": "MoSe2", "host": "Al", "guest": "Mg", "share": 0.1, "nitrogen": 0}, "what": "band alignment of amorphous Al₀.₉Mg₀.₁O₁.₄₅ and monolayer MoSe₂, as the mean of 12 stacks", "method": "A stack is periodic, with one perfect trigonal prismatic sheet of 12 formula units between the two faces of a film of the insulator. The film was melted and quenched alone by the learned potential PET-MAD, with every mass set to 25 u, and four hydrogens on each face, which extra anions balance (two H₂O in an oxide). Restraints kept it within 21 Å, the anions apart, and each hydrogen on an anion near its face. That potential, with D3's dispersion, laid the sheet on the film and set the stack's height. Then r²SCAN+rVV10 relaxed its atoms for up to about eight steps at Γ, and r²SCAN at one other k-point lined up the sheet and the film's middle by the potentials at their atoms. The insulator's edges are medians over 6 cells of the glass alone, which PET-MAD quenched and r²SCAN relaxed. They are from PBE0 with 1/ε∞ of exact exchange, in one snapshot of PET-MAD's zero-point and 300 K vibrations. The sheet is cut from the 2H crystal, as r²SCAN+rVV10 relaxes that. Its edges are the free sheet's in HSE06, each moved as spin–orbit coupling moves r²SCAN's. The code is our DFT code, but for the crystal, the spin–orbit shifts and the glass's ε∞, which are VASP's. VASP is version 6.6.1, in our patched build r9 for the channel, and our patched build r10 for the permittivity. Stacks and cells of the glass are tested by their structures, with limits of our own, and those that fail are left out of the means. A stack fails if its film flew apart in the melt, if its film is polarised, if it holds a molecule of N₂, or if it partly crystallised. A cell of the glass fails for either of the last two reasons, and also counts as partly crystallised if neighbouring cations' bond-order vectors q₆ overlap by over 0.5 on average. One with a bond between two anions is also run in r²SCAN on 2×2×2 k-points, and fails unless it has a gap of at least 0.5 eV there. Any that fail several tests are counted under only one. The method's own check against measurements was made without these tests. A film counts as polarised if its ions' formal charges, such as −2 for O, add up to a dipole of over 15 e Å, or if its potential varies by over 1 eV with depth. That potential is r²SCAN's at the atoms, less the bulk glass's, averaged over each of six layers 3 Å deep, and without the part that the two surfaces share in the median of this design's films. PET-MAD gives forces in two ways, as the gradient of its energy and by a quicker direct prediction, which needn't agree with it. The glass alone was quenched with the gradient. The stacks, and the glasses in the method's own check against measurements, were quenched with the direct forces. The optical permittivity is from r²SCAN in VASP.", "check_against_measurements": {"summary": "This method failed its check, against 20 barriers for holes by photoemission on MoS₂ and WS₂ of one or more layers. A change of insulator was 1.31 eV off (root mean square), where 0.5 was allowed and predicting no change gives 1.28. The values were 1.0 eV off, and the worst, one each of TiO₂ and ZnO, 2.5 eV. Three changes of channel on silica were 0.95 eV off, against 0.57. Six conduction edges by internal photoemission were from 0.4 eV too low to 1.4 eV too high. These figures are from before hydrogen was tethered to the anions in the melt. The channel's gap, which the barrier for electrons subtracts, is unchecked, as are the density, the permittivity and the bonds.", "properties": {}}, "caveats": ["A stack has a gap if r²SCAN gives it over 0.3 eV at its one k-point. The others are averaged in, and the mean is unsound if they are the majority.", "By our own rule, a cell is partly crystallised if its cations' strongest Bragg peak is over half a perfect crystal's. Glassy ones have 0.15 to 0.4 of it, and some lie between.", "The hybrid's gaps of these glasses can miss those of real films by about 2 eV either way. Silica's is 9.9 eV against a measured 8.9 (Afanas'ev and Stesmans, 2000).", "The quick quench leaves defects in some films, such as molecules of water, or silicon with under four anions."], "caution": "Some of these results are doubtful; see the notes after them.", "percent_of_stacks_with_a_gap": 100.0, "channel_gap_ev": 1.799, "values": {"electron_barrier_ev": 2.097, "hole_barrier_ev": 3.188, "insulator_gap_ev": 7.084, "density_g_cm3": 3.007, "optical_permittivity": 2.719}, "standard_errors_of_sampling": {"electron_barrier_ev": 0.101, "hole_barrier_ev": 0.108, "insulator_gap_ev": 0.058, "density_g_cm3": 0.056, "optical_permittivity": 0.028}, "standard_deviation_between_stacks_ev": 0.341, "with_the_glass_edges_from": {"r2scan": {"electron_barrier_ev": 1.328, "hole_barrier_ev": 1.267}, "hse06": {"electron_barrier_ev": 1.535, "hole_barrier_ev": 2.136}, "dielectric_dependent_pbe0_at_rest": {"electron_barrier_ev": 2.244, "hole_barrier_ev": 3.321}}, "tests_of_the_structures": {"stacks": {"calculated": 16, "passed": 12, "polarised": 4}, "cells_of_the_glass": {"calculated": 6, "passed": 6}}, "estimate_for_four_sheets": {"how": "No such stack was calculated. Four free sheets' edges are placed by the potentials at their outermost sheet's atoms, in the monolayer's line-up. They are from a 6×6 k-mesh, which can widen the gap by about 0.1 eV.", "electron_barrier_ev": 2.136, "hole_barrier_ev": 3.409, "channel_gap_ev": 1.539}, "definitions": "The barrier for holes is the channel's valence edge less the insulator's, and that for electrons is the insulator's conduction edge less the channel's. By our own rule, the glass's valence edge passes over one filled level for every 20 anions, which in oxides usually puts it 0.2 to 0.7 eV under the highest, and with nitrogen can put it further. Its conduction edge passes over up to as many empty levels that are spread over fewer than ten atoms.", "notes_on_the_results": {"caveats": ["The barriers rest on the dipoles of the film's faces, which the potential and the assumed amount of hydrogen set, and the standard errors leave that out. The potential feels no long-range field, and nothing keeps a film unpolarised. So a stack's barriers are for the film's middle, between faces whose own can differ by up to 1 eV in the stacks that count. An insulator that is grown on a sheet may meet it quite differently, and its screening of the sheet's gap isn't included."]}, "run_times": ["r²SCAN and HSE06 on the channel in our DFT code, 2 runs (3 to 12 atoms): 10 to 58 s each on 16 vCPUs (AMD EPYC).", "melt and quench of the film with PET-MAD, 16 runs (159 atoms): 2,422 to 4,992 s each on 4 vCPUs (AMD EPYC).", "relaxation of the sheet on the film with PET-MAD and D3, 16 runs (195 atoms): 284 to 959 s each on 4 vCPUs (AMD EPYC, Intel Xeon).", "r²SCAN+rVV10 relaxation of the stack in our DFT code, 16 runs (195 atoms): 62 to 202 s each on 16 vCPUs (AMD EPYC, Intel Xeon).", "melt, quench and vibrations of the glass with PET-MAD, on its energy's gradient, 6 runs (125 atoms): 2,507 to 2,859 s each on 4 vCPUs (Intel Xeon).", "r²SCAN relaxation of the glass in our DFT code, 6 runs (125 atoms): 58 to 301 s each on 16 vCPUs (AMD EPYC, Intel Xeon).", "levels of the glass in our DFT code, once with HSE06 and twice with dielectric-dependent PBE0, 6 runs (125 atoms): 125 to 426 s each on 16 vCPUs (AMD EPYC, Intel Xeon)."]}